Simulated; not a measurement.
{"formula": "Ca2MnTiO6", "space_group": "P2_1/c", "property": "orbital make-up of the electronic states", "method": {"name": "r²SCAN+U (U = 1.7 eV on Mn and 1.4 eV on Ti), with Löwdin's projections of the states", "program": "our DFT code", "known_error": "In our tests on eleven compounds of Cr to Ni, VASP's U, which acts on other orbitals than our DFT code's, gave the d states 1 to 9 points more of the valence edge, in one made the lowest empty state another band's, and moved the d states' centre up by up to 0.4 eV and the anion's p down by up to 0.6 in the five where those were compared, while another choice of orbitals often changes a share by 10 to 60% of itself."}, "notes": ["Our DFT code projects the states on free atoms' orbitals, made orthogonal by Löwdin's method, and our own script averages over energy, so counts and shares are approximate.", "A shell's centre is the mean energy of the middle 80% of its filled states, over all its element's atoms, and its marks are the means around their 10% and 90% points. Its count includes its share of the bonds, so a formally empty shell has one too.", "What a shell has below the lowest energy that is counted, as in the 2s bands of N, O and F, is left out, so its count can be short.", "Energies are from the valence-band top, and states are counted down to −12 eV. A shell may have gaps between its marks, so its centre is a mean and needn't be a level. Weight in a distant band can pull a mark far out, and the centre too.", "The U lowers the filled states of the shell that it acts on and raises the empty ones, so these figures depend on its size.", "The shares of the highest filled and the lowest empty state are means over any states that are degenerate with them. Those within 0.3 eV can differ, since a flatter band nearby can outweigh that state.", "The rest of the states lies in shells that aren't named, such as most elements' outer s, or in no orbital, as between the atoms. Most metals' empty p shells aren't projected on, so their neighbours' counts and shares take in part of that weight.", "The empty d shell of Ca is projected on for the shares, and not for the counts.", "The d shell of Ca is wide enough to take in part of the neighbours' states, so its weight in the filled states can be too high.", "The remaining notes are on the crystal's structure and ground state.", "In our tests on oxides, the gap in r²SCAN with a U missed measured ones by 0.5 eV on average, and was about as often too wide as too narrow.", "r²SCAN+U can choose the wrong magnetic order, or give one to a crystal that really has none."], "caution": "The crystal's structure or ground state is in some doubt; see the notes after the results.", "values": {"filled_shells": {"Mn 3d": {"electrons_per_atom": 4.8, "centre_eV": -3.68, "lower_mark_eV": -5.0, "upper_mark_eV": -0.7}, "Ti 3d": {"electrons_per_atom": 2.0, "centre_eV": -3.07, "lower_mark_eV": -4.6, "upper_mark_eV": -1.2}, "O 2p": {"electrons_per_atom": 5.1, "centre_eV": -2.06, "lower_mark_eV": -4.4, "upper_mark_eV": -0.3}}, "shares_within_0.3_eV_of_the_valence_band_top_percent": {"O 2p": 91, "Mn 3d": 5, "Ca 3d": 2, "Ti 3d": 1, "the rest": 2}, "shares_within_0.3_eV_of_the_conduction_band_bottom_percent": {"Mn 3d": 49, "Ti 3d": 23, "O 2p": 19, "Ca 3d": 1, "the rest": 9}, "shares_of_the_highest_filled_state_percent": {"O 2p": 94, "Ca 3d": 2, "Mn 3d": 2, "Ti 3d": 1, "the rest": 1}, "shares_of_the_lowest_empty_state_percent": {"Mn 3d": 49, "Ti 3d": 26, "O 2p": 15, "the rest": 9}}, "structure": {"cell": {"a": 5.31, "b": 5.363, "c": 9.209, "beta": 125.12}, "sites": [["Ca", "4e", 0.2421, 0.0378, 0.7495], ["Mn", "2a", 0, 0, 0], ["Ti", "2d", 0.5, 0, 0.5], ["O", "4e", 0.1715, 0.2159, 0.4635], ["O", "4e", 0.2472, 0.7094, 0.4631], ["O", "4e", 0.3167, 0.0146, 0.2464]], "relaxed_in": "r²SCAN+U (U = 1.7 eV on Mn and 1.4 eV on Ti)", "starting_structure": "a calculated one from the Materials Project"}, "ground_state": {"method": "r²SCAN+U", "program": "our DFT code", "energy_above_hull_meV_per_atom": 0, "magnetic_order": "antiferromagnetic"}, "notes_on_the_results": {"notes": ["The remaining notes are on the crystal's structure and ground state.", "In rougher runs, whose k-points may differ, another magnetic order has nearly the lowest one's energy, and a gap in r²SCAN+U that is about 0.4 eV wider."]}, "run_times": {"this_property": ["Our DFT code, r²SCAN+U single point with density of states, 2 runs (20 atoms, 100 k-points, 968-point k-mesh for the density of states, spin-polarised): 2.6 to 3.5 min each on 16 vCPUs (AMD EPYC).", "Of these, the runs added for the analysis of the shells (methods run: r²SCAN+U) used 42 vCPU-minutes.", "Of these, the runs added for the analysis of the band edges (methods run: r²SCAN+U) used 55 vCPU-minutes.", "A calculation may also rest on runs that weren't added for it."]}}